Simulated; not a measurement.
{"formula": "Ca2Au4AlSi3", "space_group": "P-4m2", "property": "plasma frequency and Fermi velocity", "method": {"name": "r²SCAN", "program": "The DFT code and BoltzTraP2 26.3.1", "known_error": "In our tests on 28 metals, its plasma frequencies missed the measured ones by 13% in the median and were mostly too high, most of all in the magnets Fe and FeSn, at 1.7 and 2.6 times the measured."}, "notes": ["BoltzTraP2 interpolated the bands from 693 irreducible k-points. The sums over the Fermi surface are at 300 K, without spin–orbit coupling. The plasma frequency is Drude's, unscreened. All electrons are taken to have one mean free path λ, which isn't calculated. Correlations that make electrons heavier are left out."], "structure": {"cell": {"a": 4.234, "c": 10.625}, "sites": [["Ca", "2g", 0, 0.5, 0.242], ["Au", "1a", 0, 0, 0], ["Au", "1b", 0.5, 0.5, 0], ["Au", "2g", 0, 0.5, 0.6359], ["Al", "1c", 0.5, 0.5, 0.5], ["Si", "1d", 0, 0, 0.5], ["Si", "2g", 0, 0.5, 0.8652]], "relaxed_in": "r²SCAN", "starting_structure": "a calculated one from the Alexandria database"}, "values": {"plasma_frequency_eV": 5.58, "rms_fermi_velocity_1e5_m_per_s": 7.98, "resistivity_times_mean_free_path_1e-16_ohm_m2": 13.2, "lowest_plasma_frequency_eV": 5.56, "highest_plasma_frequency_eV": 5.58, "resistivity_times_mean_free_path_along_best_axis_1e-16_ohm_m2": 12.9, "resistivity_times_mean_free_path_along_worst_axis_1e-16_ohm_m2": 14.1}, "ground_state": {"method": "r²SCAN", "program": "dft", "energy_above_hull_meV_per_atom": 11, "magnetic_order": "none"}, "notes_on_the_results": {"notes": ["The plasma frequency is 5.58 eV in the ab plane and 5.56 along c, with a root mean square of 5.58. On their own k-mesh, these sums have 0.36 states per eV and atom at the Fermi level.", "The resistivity times λ is 12.9 × 10⁻¹⁶ Ω m² in the ab plane and 14.1 along c, with a harmonic mean of 13.2."]}, "run_times": {"this_property": ["r²SCAN single point with band energies (10 atoms, 256 k-points, bands at 50 k-points): 23 s on 4 vCPUs (AMD EPYC).", "r²SCAN single point with band energies, 6 runs (10 atoms, 256 k-points): from 11 s (bands at 276 k-points) to 41 s (bands at 693 k-points) on 16 vCPUs, summing to 2.0 min.", "BoltzTraP2, band interpolation and Boltzmann transport, 4 runs (10 atoms): from 6 s (5 bands, 50 irreducible k-points) to 9 s (6 bands, 693 irreducible k-points) on 4 vCPUs (AMD EPYC), summing to 31 s.", "Together these used 36 vCPU-minutes."]}}